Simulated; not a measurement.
{"formula": "Cu(SCN)2", "space_group": "P-1", "property": "a calculation that gave no result", "of": {"calculation": "magnetocrystalline anisotropy", "settings": {"functional": "r2SCAN", "self-consistent": false}}, "method": {"name": "magnetocrystalline anisotropy, for the crystal as relaxed in r²SCAN+rVV10", "program": "dft"}, "notes": ["The remaining notes are on the crystal's structure and ground state.", "Without a U, the gap in r²SCAN+rVV10 of a compound with moments on an open d shell can be several times too narrow.", "r²SCAN+rVV10 can choose the wrong magnetic order, or give one to a crystal that really has none."], "structure": {"cell": {"a": 3.829, "b": 5.47, "c": 6.006, "alpha": 79.43, "beta": 85.27, "gamma": 71.05}, "sites": [["Cu", "1a", 0, 0, 0], ["C", "2i", 0.2268, 0.5131, 0.7868], ["N", "2i", 0.1621, 0.7196, 0.8379], ["S", "2i", 0.3232, 0.225, 0.7145]], "relaxed_in": "r²SCAN+rVV10", "starting_structure": "a measured one from the Crystallography Open Database"}, "ground_state": {"method": "r²SCAN+rVV10", "program": "dft", "energy_above_hull_meV_per_atom": 341, "magnetic_order": "antiferromagnetic"}, "notes_on_the_results": {"notes": ["The anisotropy is not settled, since second variation couldn't be solved, and self-consistent runs alone aren't made for an order of so low a symmetry. The finest k-mesh has 80 points, with a smearing of 0.05 eV."]}, "run_times": {"this_calculation": ["r²SCAN single point with force-theorem magnetic anisotropy, stopped by an error (14 atoms, 80 k-points, spin-polarised): 25 s on 16 vCPUs (AMD EPYC).", "r²SCAN single point (14 atoms, 80 k-points, spin-polarised): 14 s on 16 vCPUs (AMD EPYC).", "pymatgen, Ewald sums of magnetic dipoles: 1 s on 4 vCPUs (AMD EPYC).", "Together these used 10 vCPU-minutes."]}}